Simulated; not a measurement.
{"formula": "Ba3GeO5", "space_group": "I4/mcm", "property": "electric field gradients and quadrupole couplings", "method": {"name": "r²SCAN", "program": "dft", "known_error": "In our tests on 74 crystals, 83 quadrupole couplings of various elements lay typically 10% from the measured ones, and within 25% four times in five, though small ones can be far off."}, "notes": ["The gradients are for atoms at rest. Vzz is the tensor's principal value of largest size. A coupling is the size of eQVzz/h, for the isotope's tabulated quadrupole moment Q (Stone, IAEA, INDC(NDS)-0833, 2021). A site's number counts its element's sites in the structure's order.", "The remaining notes are on the crystal's structure and ground state.", "The gap in r²SCAN is typically 20 to 30% too narrow, by our tests."], "structure": {"cell": {"a": 7.316, "c": 11.639}, "sites": [["Ba", "4a", 0, 0, 0.25], ["Ba", "8h", 0.1819, 0.6819, 0], ["Ge", "4b", 0, 0.5, 0.25], ["O", "4c", 0, 0, 0], ["O", "16l", 0.1348, 0.6348, 0.3424]], "relaxed_in": "r²SCAN", "starting_structure": "a calculated one from the Materials Project"}, "values": {"sites": {"Ba1": {"Vzz_1e21_V_per_m2": -6.49, "asymmetry": 0.0, "isotope": "137Ba", "quadrupole_coupling_size_MHz": 37.1, "highest_NQR_line_MHz": 18.5}, "Ba2": {"Vzz_1e21_V_per_m2": -14.0, "asymmetry": 0.23, "isotope": "137Ba", "quadrupole_coupling_size_MHz": 80.0, "highest_NQR_line_MHz": 40.4}, "Ge": {"Vzz_1e21_V_per_m2": -2.49, "asymmetry": 0.0, "isotope": "73Ge", "quadrupole_coupling_size_MHz": 11.8, "highest_NQR_line_MHz": 1.97}, "O1": {"Vzz_1e21_V_per_m2": 2.23, "asymmetry": 0.0, "Vzz_axis": "along c (towards a neighbouring Ba)", "isotope": "17O", "quadrupole_coupling_size_MHz": 1.38, "highest_NQR_line_MHz": 0.413}, "O2": {"Vzz_1e21_V_per_m2": 7.49, "asymmetry": 0.2, "Vzz_axis": "towards a neighbouring Ge", "isotope": "17O", "quadrupole_coupling_size_MHz": 4.64, "highest_NQR_line_MHz": 1.38}}}, "ground_state": {"method": "r²SCAN", "program": "dft", "energy_above_hull_meV_per_atom": 0, "magnetic_order": "none"}, "notes_on_the_results": {"notes": ["By Löwdin's projections, O1's p orbital along the axis of Vzz holds 1.65 electrons, and the two across it 1.68 each on average; O2's p orbital along the axis of Vzz holds 1.54 electrons, and the two across it 1.74 each on average. These counts move charge from anions to cations, so they compare only between sites with like neighbours, and to about 0.03 electron. So small an imbalance says little about the gradient."]}, "run_times": {"this_property": ["r²SCAN single point with electric field gradients (18 atoms, 5×5×5 k-mesh): 10 s on 4 vCPUs (AMD EPYC).", "r²SCAN single point (18 atoms, 5×5×5 k-mesh): 13 s on 4 vCPUs (AMD EPYC).", "Together these used 92 vCPU-seconds."]}}